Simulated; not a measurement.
{"formula": "TaVO5", "space_group": "P2_1/c", "property": "point defect", "of": {"defect": "O vacancy", "site": ["O", "4e", 0.0054, 0.5197, 0.2604]}, "method": {"name": "DD-RSH-CAM supercell at one k-point, with the atoms held where r²SCAN left them after a search in PBEsol, and corrected for its size", "program": "Our DFT code for the hybrid's energies, with VASP 6.6.1 for the search and the defect's orbitals, our DFT code for the band gap and the permittivities, and pydefect 0.10.1 for the correction", "known_error": "Seven anion vacancies' levels were 0.2 eV from measured ones on average. Those checks against measurement, and any on this hybrid's levels in the notes, took its energies from VASP, and weren't repeated with our DFT code's, which are used here."}, "notes": ["The remaining notes are on the crystal's structure and ground state.", "In our tests on thirteen oxides of pentavalent V, the gap in r²SCAN was from 13% narrower than the measured one to 30% wider, and more often wider."], "caution": "Some of these results are doubtful; see the notes after them.", "values": {"host_band_gap_eV": 5.13, "stable_charges": [2, 1, 0], "further_charges_may_be_stable": true, "transition_levels": [{"charges": "+2/+1", "above_valence_band_eV": 3.19, "below_conduction_band_eV": 1.94}, {"charges": "+1/0", "above_valence_band_eV": null, "below_conduction_band_eV": null}]}, "structure": {"cell": {"a": 13.778, "b": 5.53, "c": 13.901, "beta": 120.34}, "sites": [["Ta", "4e", 0.0587, 0.2472, 0.3578], ["Ta", "4e", 0.4413, 0.7486, 0.7991], ["V", "4e", 0.1544, 0.7406, 0.562], ["V", "4e", 0.3457, 0.2424, 0.9076], ["O", "4e", 0.0054, 0.5197, 0.2604], ["O", "4e", 0.0768, 0.7452, 0.1268], ["O", "4e", 0.1194, 0.5251, 0.9724], ["O", "4e", 0.128, 0.0237, 0.9925], ["O", "4e", 0.2045, 0.248, 0.3654], ["O", "4e", 0.2953, 0.7425, 0.1611], ["O", "4e", 0.3749, 0.522, 0.3669], ["O", "4e", 0.378, 0.0234, 0.3509], ["O", "4e", 0.423, 0.2371, 0.5499], ["O", "4e", 0.4971, 0.0192, 0.757]], "relaxed_in": "r²SCAN", "starting_structure": "a calculated one from the Materials Project"}, "ground_state": {"method": "r²SCAN", "program": "our DFT code", "energy_above_hull_meV_per_atom": 0, "magnetic_order": "none"}, "notes_on_the_results": {"notes": ["Charges from +2 to 0 were calculated, in a supercell of 112 atoms whose images lie 11.1 Å apart. There, at one mean-value k-point, away from Γ, VASP relaxed seven defect structures with PBEsol, and then, with r²SCAN, the best at each charge that the defect held. A relaxation stops, often at its first step in the second functional, once it is predicted to gain under 4 meV more in the first or 8 meV in the second, and that gain is counted. One that runs out of steps may have up to 50 meV left. The size correction (after Kumagai and Oba) uses a static permittivity of 25 to 44 by axis. Of three sites it is on the one that is lowest at a charge of +2, by 0.95 and 1.62 eV in PBEsol. Its other charges were started only there, and on another site its levels may differ. Of the ten sites that O has, only three were calculated.", "VASP then ran DD-RSH-CAM on two of the defect's structures and on the perfect cell, with the atoms held. Those are the states that were stable in r²SCAN or might become so, and the hybrid hasn't tested any other charge. The valence-band top is the perfect cell's highest level, moved by r²SCAN's step from its k-point to the true top, and the gap of 5.1 eV is DD-RSH-CAM's by our DFT code. These values leave out spin–orbit coupling, which hardly changes the ground state's gap. DD-RSH-CAM's share of exact exchange falls from 100% at short range to 23% at long range, which is the inverse of the crystal's electronic permittivity, and is half way between at 0.4 Å. Where a band edge is made of d levels whose shell isn't full, DD-RSH-CAM's gap can be far too wide: by 1 to 3 eV in the monoxides from MnO to NiO (Liu et al., 2020, J. Phys.: Condens. Matter 32, 015502). In our tests it is 0.7 eV too wide in TiO₂, whose shell is empty, and in LiCoO₂, whose cobalt has no moment, it is 6.5 eV where HSE06 gives 4.2. Our DFT code then ran each of VASP's DD-RSH-CAM supercells again, with its own PAW files, starting from VASP's spins, and sought no other spin. The hybrid's energies and forces, the potentials for its size corrections and the perfect cell's levels are all our DFT code's. VASP's runs give only the shapes and heights of the defect's orbitals, which decide whether a state counts, and the atoms' shares of the spin.", "As the Fermi level rises through the gap, the defect's charge goes from +2 to +1, then 0. (+2/+1) lies 3.19 eV above the valence-band top and 1.94 eV below the conduction-band bottom. (+1/0) isn't settled: at a charge of 0, a further electron may well be held like the one before it, but this method can't show by how much. It isn't known whether the defect can turn negative.", "Counting from the valence-band top, the study from r²SCAN's energies, in HSE06's gap of 3.6 eV, has (+2/+1) at 3.03 eV; (+1/0) not settled. That puts (+2/+1) 0.58 eV below HSE06's conduction-band bottom. That study's energy at a charge of +1 isn't plain r²SCAN's, whose self-interaction tends to spread a carrier. The trapped electron's energy is taken from its orbital, as calculated in the same structure without that carrier.", "At a charge of +2, its 2 nearest Ta (at first 1.90 Å away) move about 0.45 Å outwards. At a charge of +1, with one unpaired electron and 95% of the atoms' spin on one V, its 2 nearest Ta (at first 1.90 Å away) move about 0.4 Å outwards.", "At a charge of +1, DD-RSH-CAM leaves a force of 2.7 eV/Å, net of any in the perfect cell, on an atom, so that state might gain up to some tenths of an eV by relaxing. With self-interaction taken out, the study in r²SCAN traps an electron 0.58 eV from the conduction-band bottom, at a charge of +1. Methods can differ by half an eV or more on such a carrier, even on one structure."]}, "run_times": {"this_property": ["Our DFT code, r²SCAN DFPT permittivity and Born charges with their ground state (56 atoms, 16 k-points, further k-points of its own for the field's response): 1.9 min on 16 vCPUs (AMD EPYC).", "Our DFT code, RPA@r²SCAN dielectric matrix at one q-point with its ground state (56 atoms, 2 k-points, 3,813 empty bands, 100 eV screening cutoff): 9.1 min on 16 vCPUs (AMD EPYC).", "Our DFT code, DD-RSH-CAM single point (56 atoms, 8 k-points): 6.3 min on 32 vCPUs (AMD EPYC).", "Our DFT code, HSE06 single point (56 atoms, 8 k-points): 3.6 min on 32 vCPUs (AMD EPYC).", "Our DFT code, r²SCAN single point with band energies (56 atoms, 30 k-points, bands at 4 k-points): 22 s on 16 vCPUs (AMD EPYC).", "Our DFT code, r²SCAN DFPT Γ-point phonons, permittivity and Born charges with their ground state (56 atoms, 16 k-points, further k-points of its own for the field's response): 8.1 min on 16 vCPUs (AMD EPYC).", "pydefect, finite-size charge corrections, 13 runs: 2 to 5 s each on 4 vCPUs, summing to 32 s.", "Our DFT code, DD-RSH-CAM single point of a supercell, 2 runs (1 k-point): 11 min (111 atoms) and 12 min (112 atoms) on 4 vCPUs (Intel Xeon).", "Our DFT code, DD-RSH-CAM single point of a supercell (111 atoms, 1 k-point, spin-polarised): 44 min on 16 vCPUs (Intel Xeon).", "Its runs, timed or not, include those on the perfect crystal, and the semilocal search for the defect's structures."]}}